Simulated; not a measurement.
{"formula": "V3AlB4", "space_group": "Pmmm", "property": "optical response and colour of a metal", "method": {"name": "r²SCAN", "program": "dft", "known_error": "In our tests on 21 metals, its reflectance near 633 nm missed the measured one by 4 percentage points in the median, but by 19 to 28 in copper, TiN and AuAl₂, and in an earlier test by 38 in VN."}, "notes": ["The spectrum is that of independent particles, without local fields or spin–orbit coupling. The free electrons' damping isn't calculated, but taken as 0.1 eV. The transitions between bands are smeared by 0.1 eV, and their lifetimes, which would smooth peaks and dips, are left out.", "A reflectance is a flat surface's at normal incidence, and the colour is that of its mirror reflection in daylight. They and ε are means over polarisations. The film is free-standing and has that mean ε, and the sunlight is AM1.5G. The sphere is far smaller than the wavelength, and a value for a range is a mean over photon energy. The dip is the lowest clear local minimum from 390 to 750 nm, and its place is only rough.", "These are the figures of the magnetic order that is given, and can change much with that order. The plasma energy and colour can be far off if the moments are false.", "The lowest plasmon is taken as the first energy at which ε₁ rises through zero with an ε₂ under 2, or under 5 if that zero is sharp. The strongest peak of energy loss can lie far higher. Over 8 eV ε₁ often grazes zero, so the plasmon can be many eV wide, and another zero could have counted. Its energy hasn't been tested against measurement."], "caution": "The crystal's structure or ground state is in some doubt; see the notes after the results.", "structure": {"cell": {"a": 2.966, "b": 3.049, "c": 8.16}, "sites": [["V", "1a", 0, 0, 0], ["V", "2s", 0.5, 0, 0.2984], ["Al", "1g", 0, 0.5, 0.5], ["B", "2r", 0, 0.5, 0.2189], ["B", "2t", 0.5, 0.5, 0.1069]], "relaxed_in": "r²SCAN", "starting_structure": "a calculated one from the Open Quantum Materials Database"}, "values": {"unscreened_plasma_energy_of_free_electrons_eV": 3.72, "least_unscreened_plasma_energy_over_polarisations_eV": 2.55, "polarisation_of_plasmon_and_onset": "along b", "lowest_plasmon_eV": 22.98, "interband_onset_eV": null, "reflectance_percent": {"450 nm": 48, "550 nm": 53, "633 nm": 50, "650 nm": 49}, "permittivity_at_633_nm": {"ε1": 9.9, "ε2": 21}, "dip_in_reflectance": {"wavelength_nm": 690, "reflectance_percent": 48}, "interband_ε2": {"0.5 eV": 35, "0.75 eV": 32, "1 eV": 30, "1.25 eV": 24, "1.5 eV": 21, "2 eV": 21, "3 eV": 16, "5 eV": 10}, "colour_CIELAB": {"L*": 77, "a*": -3, "b*": 3, "C*": 4}, "sunlight_absorbed_by_an_opaque_piece_percent": 47, "daylight_through_a_10_nm_film_percent": 20, "width_of_hyperbolic_range_eV": 0.0, "absorption_of_a_small_sphere_in_water_um2_per_um3": {"400 to 700 nm": 12, "700 to 1350 nm": 5.3}, "mean_interband_ε2_from_800_to_2500_nm": 28}, "ground_state": {"method": "r²SCAN", "program": "dft", "energy_above_hull_meV_per_atom": 53, "magnetic_order": "ferromagnetic"}, "notes_on_the_results": {"notes": ["The free electrons' plasma energy is 3.72 eV (4.0 along a, 4.4 along b and 2.5 along c). The plasmon is given for light polarised along b, where the crystal conducts best. That polarisation's ε₁ first rises through zero at 1.39 eV, but with an ε₂ of 17 that is too damped to count as a plasmon. The lowest zero that is sharp, or has little loss, is the plasmon at 22.98 eV.", "For light polarised along b, the ε₂ of the transitions between bands is already over 1 at 0.3 eV, the lowest energy that is looked at, so no onset is given. A clear window, in which it stays under 1 just above the plasmon, is looked for only where the plasmon lies under 5 eV.", "At 633 nm, depending on the polarisation, it reflects 51% along a, 47% along b and 51% along c, a contrast of 4 points.", "The absorption of a small sphere of it in water has no strong, clear peak between 0.5 and 5 eV, but rises to 40 μm² per μm³ by 5 eV. The sphere's plasmon needs ε₁ near −3.5 and a small ε₂.", "From 5.33 eV to 6.71 eV, ε₁ is negative for one polarisation and positive for another, and that is the widest of several such stretches. But to count as hyperbolic it has to be larger in size than ε₂ in both, and no such range is 0.05 eV wide. Within that stretch it comes nearest at 6.04 eV, where ε is 1.3 + 9.3i along a, −1.3 + 9.2i along b and −0.80 + 8.4i along c.", "The remaining notes are on the crystal's structure and ground state.", "DFT often gives a metal weak moments that the real one lacks, so this one's may not be real."]}, "run_times": {"this_property": ["r²SCAN single point with independent-particle optics (8 atoms, 1,152 k-points, 70 bands, k·p interpolation between the k-points, spin-polarised): 41 s on 16 vCPUs (AMD EPYC)."]}}